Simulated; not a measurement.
{"formula": "AgBi3O6", "space_group": "Cmc2_1", "property": "relaxed structure and formation energy", "method": {"name": "r²SCAN", "program": "dft", "known_error": "On oxides and halides in our tests, it missed measured formation enthalpies by 0.07 eV per atom and volumes by 1% on average. Its competing phases and elements may have used any of our builds. Put on one zero, their energies agreed within 0.13 meV per atom in nine of ten, but about one magnetic run in fifty ended in another state."}, "notes": ["A learned potential took the relaxation's first steps, and DFT finished it. No distortion of lower symmetry was looked for, except any that an order of spins or orbitals brings, so the crystal may be unstable against one.", "The values with spin–orbit coupling rest on a further run, with no atom moved. All the others leave it out. In our tests on four compounds of Pb, formation energies lay 0.12 eV per atom below measured enthalpies on average without the coupling, and 0.03 below with it.", "The hull is built from a list of measured and predicted phases of these elements, in the same method. Most of those were relaxed by a learned potential and then loosely by DFT, which in a few left the potential's cell as it was.", "In our tests the cohesive energies of 22 transition metals missed by 0.4 eV per atom on average, and a compound carries its elements' errors in proportion.", "Without spin–orbit coupling, which lowers free atoms of Tl, Pb, Bi and Po, the cohesive energy is too high.", "A label such as Bi1 counts that element's sites, in the structure's order.", "The formation energy is relative to fcc Ag, rhombohedral Bi and O₂ molecules.", "r²SCAN puts Cu's and Ag's filled d levels too high, so such a compound's gap is typically 0.8 to 1.5 eV too narrow, and can close."], "caution": "Some of these results are doubtful; see the notes after them.", "structure": {"cell": {"a": 9.462, "b": 11.15, "c": 5.656}, "sites": [["Ag", "4a", 0, 0.1433, 0], ["Bi", "4a", 0, 0.3994, 0.4588], ["Bi", "8b", 0.1955, 0.1214, 0.5056], ["O", "4a", 0, 0.0252, 0.2909], ["O", "4a", 0, 0.2313, 0.6679], ["O", "8b", 0.1404, 0.4698, 0.7422], ["O", "8b", 0.1585, 0.2667, 0.2484]], "relaxed_in": "r²SCAN", "before_relaxation": {"source": "a calculated one from the Alexandria database", "space_group": "Cmc2_1", "cell": {"a": 9.513, "b": 11.286, "c": 5.73}, "sites": [["Ag", "4a", 0, 0.1443, 0], ["Bi", "4a", 0, 0.3982, 0.4527], ["Bi", "8b", 0.1961, 0.1201, 0.5038], ["O", "4a", 0, 0.024, 0.2896], ["O", "4a", 0, 0.229, 0.6646], ["O", "8b", 0.1453, 0.4703, 0.7354], ["O", "8b", 0.1579, 0.2686, 0.2459]]}}, "values": {"formation_energy_eV_per_atom": -0.922, "energy_above_hull_meV_per_atom": 94, "cohesive_energy_eV_per_atom": 3.6, "band_gap_eV": 0.0, "states_at_fermi_level_per_eV_per_atom": 0.17, "unenhanced_sommerfeld_coefficient_mJ_per_K2_per_mol_of_atoms": 0.39, "density_g_per_cm3": 9.25, "volume_Å3_per_atom": 14.92, "magnetic_order": "none", "formation_energy_with_spin_orbit_eV_per_atom": -0.777, "band_gap_with_spin_orbit_eV": 0.0, "states_at_fermi_level_with_spin_orbit_per_eV_per_atom": 0.17, "dimensions_of_bonding": 3, "is_polar": true, "nearest_neighbours_Å": {"Ag–O": 2.11, "Bi–O": 2.21}, "neighbours": {"Ag": "5 O at 2.11 to 2.47 Å", "Bi1": "7 O (3 at 2.22, 2 at 2.32 and 2 at 2.42 Å)", "Bi2": "7 O at 2.21 to 2.95 Å", "O1": "2 Ag at 2.11 and 2.22 Å (161° apart) and 4 Bi (2 at 2.46 and 2 at 2.95 Å)", "O2": "1 Ag at 2.12 Å and 3 Bi (1 at 2.22 and 2 at 2.40 Å)", "O3": "4 Bi at 2.22 to 2.66 Å", "O4": "3 Bi (1 at 2.21, 1 at 2.31 and 1 at 2.42 Å) and 1 Ag at 2.47 Å"}, "shortest_distances_of_other_pairs_Å": {"Ag–Bi": 3.36, "Bi–Bi": 3.61}, "lowest_mixture_of_other_formulas": [{"formula": "Bi4O7", "space_group": "P-1", "share_of_atoms": 0.733, "formation_energy_eV_per_atom": -1.197, "structure_is_from": "the Materials Project"}, {"formula": "Ag2BiO3", "space_group": "Pnn2", "share_of_atoms": 0.2, "formation_energy_eV_per_atom": -0.641, "structure_is_from": "the Materials Project"}, {"formula": "AgO", "space_group": "P2_1/c", "share_of_atoms": 0.067, "formation_energy_eV_per_atom": -0.156, "structure_is_from": "the Materials Project"}], "energy_above_that_mixture_meV_per_atom": 94}, "notes_on_the_results": {"notes": ["The states at the Fermi level are averaged over about 0.1 eV. Its bands overlap so little that this average may be what gives it most of them, so they and the Sommerfeld coefficient are only rough.", "Through its 5 O, Ag shares edges with 7 Bi, and corners with 2 Ag (Ag–O–Ag 161°) and 3 Bi. Through its 7 O, Bi1 shares edges with 1 Ag and 8 Bi, and corners with 1 Ag and 2 Bi. Through its 7 O, Bi2 shares a face with 1 Bi, edges with 3 Ag and 5 Bi, and corners with 1 Ag and 5 Bi.", "Another structure of this formula, one from Alexandria in space group P2_1/c, lies 56 meV per atom below the crystal. That structure has a formation energy of −0.977 eV per atom and 14.8 Å³ per atom, and is listed with 20 atoms in its primitive cell. On its own mesh of k-points, that structure's gap is 1.3 eV in r²SCAN.", "No lower state came from starting with parallel or opposed spins.", "It has no gap, as the valence and conduction bands overlap, by at least 0.06 eV.", "With spin–orbit coupling it has no gap, as the valence and conduction bands overlap by at least 0.06 eV. Without it there is none, as they overlap by at least 0.06 eV. The two overlaps come from different k-points, so a change in them needn't all be the coupling's."]}, "run_times": {"relaxation_and_ground_state": ["The learned potential PET-MAD, first guess at the structure, which DFT may not use (20 atoms): 11 s on 4 vCPUs (Intel Xeon).", "r²SCAN single point, 6 runs (20 atoms): from 20 s (64 k-points, light settings) to 43 s (75 k-points, spin-polarised, light settings) on 4 vCPUs (Intel Xeon), summing to 2.9 min.", "r²SCAN single point, 6 runs: from 13 s (20 atoms, 75 k-points, spin-polarised, light settings) to 22 s (40 atoms, 32 k-points, spin-polarised, light settings) on 16 vCPUs, summing to 1.8 min.", "r²SCAN relaxation (20 atoms, 128 k-points, 10 steps): 23 s on 16 vCPUs (AMD EPYC).", "r²SCAN single point with band energies, 4 runs (20 atoms, 180 k-points): from 18 s (bands at 30 k-points) to 61 s (bands at 426 k-points) on 16 vCPUs, summing to 2.3 min.", "r²SCAN single point with density of states (20 atoms, 75 k-points, 600-point k-mesh for the density of states): 32 s on 16 vCPUs (Intel Xeon).", "r²SCAN+SOC single point with density of states (20 atoms, 75 k-points, 600-point k-mesh for the density of states): 3.9 min on 16 vCPUs (AMD EPYC).", "r²SCAN+SOC single point with band energies (20 atoms, 75 k-points, bands at 13 k-points): 22 s on 16 vCPUs (AMD EPYC).", "Together these used 2.7 vCPU-hours."]}}